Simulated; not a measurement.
{"formula": "Ag2HgSnTe2S2", "space_group": "C2", "property": "second-order optical susceptibility", "method": {"name": "r²SCAN perturbation theory to third order, for the electrons at low frequency with the ions held, on the structure from r²SCAN+rVV10", "program": "The DFT code, with our own scripts for the figures over directions", "known_error": "The error of these figures isn't known, since our tests against measurement counted no such run."}, "notes": ["The response has local fields but no excitons, and keeps r²SCAN's own gap, which is about 0.3 eV on its k-mesh, though a mesh can miss the band edges.", "If spin–orbit coupling, which this response leaves out, makes the real gap narrower than r²SCAN's is without it, the electrons' response is probably larger, and if it closes or inverts the gap these values don't hold.", "Where a cation has a lone pair, as Pb, Bi and Sn can, r²SCAN can greatly overstate the polar distortion, as it did in PbTiO₃ and Sn₂P₂S₆.", "The remaining notes are on the crystal's structure and ground state.", "The ground state's two gaps alone don't show whether spin–orbit coupling has inverted the bands.", "r²SCAN+rVV10 puts Cu's and Ag's filled d levels too high, so such a compound's gap is typically 0.6 to 1.1 eV too narrow, and can close."], "caution": "Some of these results are doubtful; see the notes after them.", "values": {"powder_d_pm_per_V": null, "largest_d_with_pump_and_harmonic_polarised_alike_pm_per_V": null}, "structure": {"cell": {"a": 13.695, "b": 6.025, "c": 6.037, "beta": 115.1}, "sites": [["Ag", "4c", 0.247, 0, 0.3164], ["Hg", "2a", 0, 0.5451, 0], ["Sn", "2b", 0, 0.0584, 0.5], ["Te", "4c", 0.1405, 0.7852, 0.8666], ["S", "4c", 0.1143, 0.2687, 0.3588]], "relaxed_in": "r²SCAN+rVV10", "starting_structure": "a calculated one from the Open Quantum Materials Database"}, "ground_state": {"method": "r²SCAN+rVV10", "program": "dft", "energy_above_hull_meV_per_atom": 59, "magnetic_order": "none"}, "notes_on_the_results": {"notes": ["This run failed a check, so its figures are only in these notes, as calculated, and aren't given as values. In r²SCAN+rVV10 the gap is only 0.22 eV, under our limit of 0.3 eV, below which a response of third order may be far off. In r²SCAN+rVV10 the least direct gap is only 0.25 eV, under our limit of 0.7 eV, below which a response of third order depends strongly on the gap, and may not be converged.", "d = χ⁽²⁾/2 in pm/V, with x along a, y along b and z normal to both: d₂₃ = −696, d₁₆ = −565, d₂₂ = −167, d₁₄ = −89.4, and symmetry gives the rest.", "Kurtz and Perry's root mean square over orientations, as for a powder, is 650 pm/V. With the pump and its harmonic polarised alike, d reaches 890 pm/V, at θ = 45° from z and φ = 59° from x.", "The electrons' refractive index at low frequency is 3.197 for light polarised at θ = 43° from z and φ = 180° from x; 3.377 at θ = 47° from z and φ = 0° from x; 3.402 along b (x lies along a, and z is normal to a and b). Miller's ratio, the powder's d over the cube of the mean susceptibility of 10.1, is 0.638 pm/V. The run bounds its own numerical error at 11.9 pm/V in an entry of d."]}, "run_times": {"this_property": ["r²SCAN DFPT Raman tensors and χ⁽²⁾ with their ground state (8 atoms, 4×4×4 k-mesh, 9×9×9 k-mesh for the density and further k-points of its own for the field's response): 45 min on 16 vCPUs (AMD EPYC)."]}}